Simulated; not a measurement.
{"formula": "RbI", "space_group": "Fm-3m", "property": "the band gap as a Kohn–Sham gap plus an explicit derivative discontinuity", "method": {"name": "the GLLB-SC potential, starting from the crystal as relaxed in r²SCAN+rVV10", "program": "GPAW 26.7.0", "run_in": "GLLB-SC", "in_general": "Kuisma and colleagues' potential (2010) models exact exchange, and jumps when an electron is added. It runs self-consistently on the ground state's structure, in any antiferromagnetic order, without spin–orbit coupling. Against measured gaps (Tran and Blaha's list, 2017), at measured cells, ours err by 0.35 eV without bias for 29 common s–p semiconductors. They average 0.8 eV too high for 19 wide-gap insulators, and 0.9 too low for four copper(I) compounds. GPAW gives the levels and the discontinuity, and our own scripts find the band edges. Any check in JDFTx uses pseudopotentials from an atomic solver of our own, since it can't read GPAW's files."}, "values": {"band_gap_in_GLLB-SC_in_eV": 7.35, "excess_of_the_least_direct_gap_over_the_band_gap_in_GLLB-SC_in_eV": 0}, "structure": {"cell": {"a": 7.303}, "sites": [["Rb", "4a", 0, 0, 0], ["I", "4b", 0.5, 0.5, 0.5]], "relaxed_in": "r²SCAN+rVV10", "starting_structure": "a measured one from the Crystallography Open Database"}, "notes_on_the_results": {"notes": ["Band gap in GLLB-SC, by GPAW, on the structure that r²SCAN+rVV10 gave: 7.35 eV, direct, at Γ.", "The Kohn–Sham levels lie 4.86 eV apart, and the derivative discontinuity raises the empty ones by 2.48 eV.", "Band gap in r²SCAN+rVV10 itself, by our DFT code in the ground state: 4.43 eV, direct, at Γ."]}, "run_times": {"this_calculation": ["GPAW, GLLB-SC ground state and band-edge search (2 atoms, 5×5×5 k-mesh): 25 s on 16 vCPUs (AMD EPYC)."]}}